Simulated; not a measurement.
{"formula": "SiC", "space_group": "P6_3mc", "property": "surface energy and band edges", "of": {"face": "(1 0 -1 2)", "terminations": ["C, with Si (out of SiC) at 0.96 Å, C at 1.21 Å, C at 1.87 Å, half a plane of Si at 2.17 Å, Si (out of SiC) at 2.28 Å, SiC (out of SiC2) at 2.41 Å, C at 2.53 Å, C at 2.64 Å, 2 Si at 2.83 Å, Si (out of SiC) at 2.94 Å, 2 C at 3.08 Å, C at 3.19 Å, Si at 3.38 Å, 2 Si (out of Si2C) at 3.50 Å and SiC at 3.62 Å beneath it as cut", "C (out of Si2C), with Si at 0.25 Å, C (out of SiC) at 0.55 Å, Si at 0.80 Å, C (out of SiC2) at 1.10 Å, C (out of SiC) at 1.21 Å, half a plane of Si at 1.35 Å, Si at 1.46 Å, SiC at 1.89 Å, Si at 2.12 Å, 2 C at 2.42 Å, C (out of SiC) at 2.53 Å, Si2C at 2.66 Å, Si at 2.78 Å, Si at 2.89 Å, C at 2.97 Å, 2 C at 3.08 Å, SiC at 3.21 Å, 2 Si at 3.33 Å, Si at 3.44 Å and C at 3.63 Å beneath it as cut"]}, "method": {"name": "r²SCAN on a slab, with HSE06 for the band edges that are marked so", "program": "dft", "known_error": "In our tests on ten faces, ionisation energies were on average 0.4 eV off in HSE06 and 0.8 in r²SCAN, and up to 1.1 and 1.7 too low (MgO), and seven faces' affinities 0.3 and 0.4 eV off on average, and up to 0.9 and 1.2; the surface energy is untested."}, "notes": ["The band edges given are the crystal's own.", "Broken Si–C bonds may be left dangling, and a face that rebonds can have a far lower energy and other band edges.", "The surface stress is rough: in our test on one face of a metal, it went from 0.8 to 1.9 N/m with the mesh and the thickness.", "The cut isn't flat, but goes round some atoms.", "The cut breaks 14.4 Si–C (1.88 to 1.89 Å) bonds per nm², for the two new faces together.", "The slab's two sides differ, so its energy and stress are their means, and any pair of numbers is in the order of the terminations.", "The slab is bare and stoichiometric. A learned potential (PET-OMat) chose its cut and starting positions, from which r²SCAN relaxed it, with its middle held. A reconstruction may have been missed.", "The remaining notes are on the crystal's structure and ground state.", "The gap in r²SCAN is typically 20 to 30% too narrow, by our tests."], "caution": "Some of these results are doubtful; see the notes after them.", "values": {"mean_surface_energy_J_per_m2": 3.96, "ionisation_energy_eV": [6.21, 6.17], "electron_affinity_eV": [3.87, 3.83], "ionisation_energy_hse06_eV": [6.48, 6.5], "electron_affinity_hse06_eV": [3.61, 3.63], "work_function_eV": [5.04, 5.01], "mean_tensile_surface_stress_averaged_over_directions_N_per_m": 0.4, "outer_atoms_move_out_from_slab_middle_A": [{"C": -0.72}, {"C": -0.18}]}, "measured": ["Measured on SiC (6H, P63mc): electron affinity 3.7 eV (300 K).", "Measured on SiC (4H, P63mc): electron affinity 3.7 eV.", "Measured on SiC (phase not stated): electron affinity 4 eV.", "Measured on SiC (4H, P63mc): electron affinity 3.2 eV.", "Measured on SiC (6H, P63mc): electron affinity 3.45 eV.", "Measured on SiC (4H, P63mc): electron affinity 3.17 eV.", "Measured on SiC (cubic, F-43m): ionisation energy 7 eV (photoemission threshold).", "Measured on SiC (phase not stated): ionisation energy 6.5 eV (approximate value).", "Measured on SiC (phase not stated): ionisation energy 6.46 eV (p-type; sum of electron affinity and band gap).", "Measured on SiC (phase not stated): mean surface energy 2.8 J/m² (ceramic).", "Measured on SiC (phase not stated): work function 3.5 eV (apparent (Richardson) work function, thermionic emission).", "Measured on SiC (hexagonal, P63mc): work function 4.4 eV (300 K).", "Measured on SiC (4H, P63mc): work function 4.5 eV.", "Measured on SiC (phase not stated): work function 3.5 eV (thermionic emission).", "Measured on SiC (phase not stated): work function 3.5 eV (effective Richardson value, thermionic emission)."], "structure": {"cell": {"a": 3.078, "c": 40.289}, "sites": [["Si", "2a", 0, 0, 0], ["Si", "2a", 0, 0, 0.125], ["Si", "2a", 0, 0, 0.2501], ["Si", "2b", "1/3", "2/3", 0.0625], ["Si", "2b", "1/3", "2/3", 0.3125], ["Si", "2b", "1/3", "2/3", 0.4376], ["Si", "2b", "1/3", "2/3", 0.6876], ["Si", "2b", "1/3", "2/3", 0.8751], ["C", "2a", 0, 0, 0.0469], ["C", "2a", 0, 0, 0.1719], ["C", "2a", 0, 0, 0.297], ["C", "2b", "1/3", "2/3", 0.1095], ["C", "2b", "1/3", "2/3", 0.3594], ["C", "2b", "1/3", "2/3", 0.4844], ["C", "2b", "1/3", "2/3", 0.7346], ["C", "2b", "1/3", "2/3", 0.9221]], "relaxed_in": "r²SCAN", "starting_structure": "a calculated one from the Materials Project", "slab": {"atoms": 192, "thickness_A": 15.9, "surface_cell": {"a": 3.08, "b": 40.64, "gamma": 90.0}}}, "ground_state": {"method": "r²SCAN", "program": "dft", "energy_above_hull_meV_per_atom": 0, "magnetic_order": "none"}, "notes_on_the_results": {"notes": ["The slab has no gap, because its faces have states of their own or charge passes between them. Moments or a larger reconstruction could open a gap and lower the energy.", "HSE06 was run on a mesh that is coarse for a slab with no gap, so its band edges are less sure.", "Another cut of this face, which the learned potential puts about as low or lower, wasn't calculated to the end or failed a check.", "The remaining notes are on the crystal's structure and ground state.", "One structure of this formula that might lie lower, SiC (a second form in space group R3m, with 98 atoms in its primitive cell), went uncalculated, so the energy above the hull may be too low."]}, "run_times": {"this_property": ["The learned potential PET-OMat, first guess at the structure, which DFT may not use (32 atoms): 14 s on 4 vCPUs (AMD EPYC).", "The learned potential PET-OMat, screening and relaxations of candidate slabs, 5 runs: from 88 s (at most 128 atoms, 1 face) to 5.0 min (at most 200 atoms, 1 face) on 16 vCPUs, summing to 16 min.", "r²SCAN relaxation in a fixed cell, 9 runs (cell with vacuum): from 1.8 min (128 atoms, 6 k-points, 7 steps) to 9.8 min (192 atoms, 12 k-points, 7 steps) on 16 vCPUs (AMD EPYC), summing to 41 min.", "r²SCAN single point, 23 runs: from 23 s (64 atoms, 49 k-points, cell with vacuum) to 16 min (192 atoms, 36 k-points, cell with vacuum) on 16 vCPUs (AMD EPYC), summing to 1.8 h.", "r²SCAN single point, 3 runs (32 atoms): from 15 s (49 k-points) to 35 s (70 k-points) on 4 vCPUs (AMD EPYC), summing to 83 s.", "HSE06 single point (32 atoms, 64 k-points): 35 s on 16 vCPUs (AMD EPYC).", "r²SCAN single point with band energies, 2 runs (32 atoms, bands at 1 k-point): 16 s (64 k-points) and 16 s (49 k-points) on 4 vCPUs (AMD EPYC).", "HSE06 single point, 3 runs (128 atoms, 7 k-points, cell with vacuum): 1.8 to 6.6 h each on 32 vCPUs (AMD EPYC), summing to 13 h.", "HSE06 single point, with its SCF unconverged, 2 runs (128 atoms, 7 k-points, cell with vacuum): 17 to 24 min each on 32 vCPUs (AMD EPYC).", "Together these used 487 vCPU-hours.", "These runs were for 6 cuts of its faces together."]}}